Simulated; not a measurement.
{"material": "AlN with La on 25% of the cation sites, stress-free", "series": ["AlN with 12 X on cation sites, in a cell of 48 formula units, stress-free: the element X changes", "AlN with n La on cation sites, in a cell of 48 formula units, stress-free: the number n changes", "AlN with 12 La on cation sites, in a cell of 48 formula units, stress-free: the dopants' arrangement changes"], "method": "Plane-wave PAW DFT in our DFT code, with static nuclei, in a neutral periodic cell of 48 formula units, Al36La12N48. Structures were searched with the learned potential PET-MAD, which also proposed the steps, and relaxed on r²SCAN+rVV10's forces at the k-point (¼, ¼, ¼). Values in r²SCAN, PBEsol and LDA are each relaxed again in that functional, on its own lattice, and HSE06's are single points on the r²SCAN+rVV10 structures. Energies, gaps and charges are taken on four k-points that include Γ, after a search for lower electronic states, which also tries spin in the main method, and in the others if the gap is narrow. A gap is between the last filled and the first empty level there, a defect's included. The smooth cutoff is centred at 570 eV, or 510 eV in HSE06. The cell's size and c/a are free, and it keeps its hexagonal or cubic shape. The cations are in one fixed quasi-random arrangement. Coordinations are Hoppe's effective ones, with their weighted bond lengths. The layered structure is the wurtzite's own cell, relaxed with each column's mean buckling held at zero, so it needn't be a minimum. Rock salt and zinc blende have a quasi-random arrangement of their own. Two cells' levels are lined up by the mean electrostatic potential at their N atoms. There is no vibrational, surface or interface energy.", "known_errors": ["The checks against measurements give mean differences, for r²SCAN+rVV10 unless another method is named. Our marks were set beforehand. A value's is in brackets, and changes between compositions or stresses have to be within 50% of their size, with 80% going the right way.", "The lattice constant a, against AlScN and GaScN films: 0.8% off on 13 values (mark 1%); the changes are 31% off; 9 of 9 go the right way. This met our marks.", "The ratio c/a, against AlScN, AlBN, GaScN and ZnMgO films: 0.9% off on 20 values (mark 1.5%); the changes are 33% off; 12 of 12 go the right way. This met our marks.", "The HSE06 gap, against AlScN, AlBN, AlYN and ZnMgO films: 12% off on 13 values (mark 10%); the changes are 39% off; 7 of 8 go the right way. This missed our marks.", "The dopant's share past which rock salt is lower than wurtzite, against where it first appears in films: 33% off on 4 values (mark 25%). This missed our marks. It's 49% against 35 to 40% in AlScN, 37% against 58% in ZnMgO, and 19% against 30% in AlCrN.", "Other dopants weren't checked, nor the effects of vacancies or strain.", "VASP's r²SCAN+rVV10 differs by 1% on 7 energies (of 339 meV per formula unit on average).", "In undoped crystals, on 33 energies (of 350 meV per formula unit on average), the differences from the RPA are 3% for r²SCAN+rVV10, 5% for r²SCAN, 9% for PBEsol, 6% for LDA and 4% for HSE06.", "A doped cell's stress-free phases are searched twice, the second time harder. So a lower form may remain.", "Another quasi-random arrangement of the dopants changed 36 energies between phases by 5% on average, and 27 meV per formula unit at most."], "energy_over_the_wurtzite_phase_meV_per_formula_unit": {"layered hexagonal (held flat)": {"r²SCAN+rVV10": 319.5, "r²SCAN": 320.2, "PBEsol": 266.2, "LDA": 271.8, "HSE06": 315.9, "methods_agree_on_the_sign": "yes"}, "zinc blende": {"r²SCAN+rVV10": 101.2, "r²SCAN": 100.9, "PBEsol": 96.9, "LDA": 98.4, "HSE06": 107.2, "methods_agree_on_the_sign": "yes"}}, "lowest_of_these": {"r²SCAN+rVV10": "wurtzite", "r²SCAN": "wurtzite", "PBEsol": "wurtzite", "LDA": "wurtzite", "HSE06": "wurtzite"}, "changes": {"from": "AlN, stress-free", "the layered hexagonal (held flat) phase's energy over the wurtzite phase's, in meV per formula unit": {"r²SCAN+rVV10": 102.1, "r²SCAN": 92.8, "PBEsol": 81.5, "LDA": 90.6, "HSE06": 100.0, "methods_agree_on_the_sign": "yes"}, "the zinc blende phase's energy over the wurtzite phase's, in meV per formula unit": {"r²SCAN+rVV10": 53.3, "r²SCAN": 52.6, "PBEsol": 52.4, "LDA": 53.3, "HSE06": 54.9, "methods_agree_on_the_sign": "yes"}, "the wurtzite phase's gap, in eV": {"r²SCAN+rVV10": -2.57, "r²SCAN": -2.54, "PBEsol": -2.23, "LDA": -2.51, "HSE06": -2.53, "methods_agree_on_the_sign": "yes"}, "the wurtzite phase's last filled and first empty levels, in eV": {"HSE06": [0.83, -1.7]}}, "phases": {"wurtzite": {"search": "PET-MAD relaxed 51 starts, of which 51 kept this phase, and r²SCAN+rVV10 refined 2.", "r²SCAN+rVV10": {"a_A": 3.312, "c_A": 5.281, "c_over_a": 1.595, "mean_u": 0.3838, "least_and_most_buckling_of_a_column_A": [0.09, 0.85], "volume_per_cation_site_A3": 25.08, "by_element": {"Al": {"coordination": 3.9, "bond_A": 1.923, "bader_charge_e": 2.48}, "La": {"coordination": 4.1, "bond_A": 2.367, "bader_charge_e": 1.8}, "N": {"coordination": 3.2, "bond_A": 1.938, "bader_charge_e": -2.31}}}, "r²SCAN": {"a_A": 3.318, "c_A": 5.291}, "PBEsol": {"a_A": 3.314, "c_A": 5.271}, "LDA": {"a_A": 3.287, "c_A": 5.231}, "gap_eV": {"r²SCAN+rVV10": 2.32, "r²SCAN": 2.36, "PBEsol": 1.88, "LDA": 1.91, "HSE06": 3.1}}, "layered hexagonal (held flat)": {"r²SCAN+rVV10": {"a_A": 3.51, "c_A": 4.686, "c_over_a": 1.335, "mean_u": 0.5, "least_and_most_buckling_of_a_column_A": [0.0, 0.0], "volume_per_cation_site_A3": 25.0, "by_element": {"Al": {"coordination": 3.9, "bond_A": 1.936, "bader_charge_e": 2.48}, "La": {"coordination": 4.1, "bond_A": 2.368, "bader_charge_e": 1.8}, "N": {"coordination": 3.2, "bond_A": 1.947, "bader_charge_e": -2.31}}}, "r²SCAN": {"a_A": 3.508, "c_A": 4.741}, "PBEsol": {"a_A": 3.577, "c_A": 4.451}, "LDA": {"a_A": 3.549, "c_A": 4.41}, "gap_eV": {"r²SCAN+rVV10": 1.69, "r²SCAN": 1.74, "PBEsol": 1.67, "LDA": 1.63, "HSE06": 2.34}, "last_filled_and_first_empty_levels'_shifts_from_the_wurtzite_phase_eV": {"HSE06": [0.56, -0.19]}}, "rock salt": {"search": "PET-MAD relaxed 27 starts, of which 0 kept this phase, and r²SCAN+rVV10 refined 2.", "not_found": "In r²SCAN+rVV10 it distorted past our own limit of 0.40 Å rms. It ended 0.61 Å rms from that lattice's sites. That end lies at +362.0 meV per formula unit from the wurtzite phase."}, "zinc blende": {"search": "PET-MAD relaxed 51 starts, of which 51 kept this phase, and r²SCAN+rVV10 refined 2.", "r²SCAN+rVV10": {"a_A": 4.651, "volume_per_cation_site_A3": 25.15, "by_element": {"Al": {"coordination": 3.9, "bond_A": 1.923, "bader_charge_e": 2.47}, "La": {"coordination": 4.0, "bond_A": 2.353, "bader_charge_e": 1.78}, "N": {"coordination": 3.2, "bond_A": 1.935, "bader_charge_e": -2.3}}}, "r²SCAN": {"a_A": 4.66}, "PBEsol": {"a_A": 4.651}, "LDA": {"a_A": 4.613}, "gap_eV": {"r²SCAN+rVV10": 2.25, "r²SCAN": 2.27, "PBEsol": 1.77, "LDA": 1.83, "HSE06": 3.02}, "last_filled_and_first_empty_levels'_shifts_from_the_wurtzite_phase_eV": {"HSE06": [0.02, -0.05]}}}, "r²SCAN+rVV10_structure_of_the_wurtzite_phase": {"cell_A": [[9.934, 0.0, 0.0], [0.0, 11.471, 0.0], [0.0, 0.0, 10.563]], "fractional_positions": {"Al": "0.0006 0.0109 0.9893; 0.1533 0.2567 0.0036; 0.9919 0.1577 0.2418; 0.1599 0.4110 0.2369; 0.9877 0.0049 0.5004; 0.1306 0.2606 0.4893; 0.9826 0.1731 0.7438; 0.1446 0.4161 0.7526; 0.9969 0.4993 0.9896; 0.0101 0.6760 0.2591; 0.1566 0.9287 0.2720; 0.9831 0.4991 0.5054; 0.1481 0.7623 0.5063; 0.9818 0.6633 0.7390; 0.1474 0.9181 0.7422; 0.3182 0.1822 0.2724; 0.5080 0.4050 0.2709; 0.5126 0.2457 0.4716; 0.3313 0.4928 0.0113; 0.5069 0.7445 0.9962; 0.5152 0.9290 0.2682; 0.5182 0.7511 0.5140; 0.5184 0.9036 0.7396; 0.8343 0.2462 0.9818; 0.6801 0.1512 0.2719; 0.6860 0.9914 0.4987; 0.8304 0.2494 0.5091; 0.6744 0.1542 0.7277; 0.8408 0.4185 0.7472; 0.6648 0.5053 0.9959; 0.8370 0.7443 0.9849; 0.8521 0.9190 0.2553; 0.6809 0.5040 0.5142; 0.8346 0.7498 0.5079; 0.6847 0.6706 0.7505; 0.8465 0.9124 0.7409", "La": "0.1287 0.7558 0.0057; 0.3390 0.9903 0.0122; 0.5197 0.2651 0.0349; 0.3420 0.0030 0.4949; 0.3099 0.1622 0.7406; 0.5141 0.3964 0.7376; 0.3456 0.6704 0.2470; 0.3109 0.4905 0.4865; 0.3298 0.6832 0.7521; 0.6805 0.9906 0.9979; 0.8513 0.4052 0.2469; 0.6780 0.6793 0.2420", "N": "0.0062 0.0023 0.1826; 0.1448 0.2491 0.1874; 0.9841 0.1640 0.4295; 0.1068 0.4100 0.4103; 0.9948 0.0127 0.6823; 0.1176 0.2679 0.6719; 0.9966 0.1713 0.9308; 0.1568 0.4165 0.9402; 0.0361 0.5303 0.1670; 0.1574 0.7728 0.2275; 0.9909 0.6621 0.4420; 0.1328 0.9177 0.4467; 0.9966 0.5033 0.6871; 0.1211 0.7634 0.6875; 0.9646 0.6433 0.9142; 0.1478 0.9428 0.9169; 0.3318 0.0121 0.2501; 0.5080 0.2355 0.2620; 0.3097 0.2166 0.4468; 0.5332 0.4144 0.4507; 0.3336 0.9521 0.7119; 0.5151 0.2063 0.6492; 0.3183 0.1904 0.9608; 0.4978 0.4455 0.9471; 0.3386 0.4533 0.1977; 0.5048 0.8010 0.1630; 0.3314 0.7050 0.4864; 0.5399 0.8998 0.4409; 0.3045 0.4811 0.6993; 0.5385 0.7499 0.6864; 0.3436 0.6566 0.9952; 0.5095 0.8834 0.9105; 0.6813 0.9959 0.2250; 0.8224 0.2144 0.1663; 0.6854 0.1561 0.4484; 0.8277 0.4129 0.4685; 0.6819 0.9903 0.6872; 0.8259 0.2535 0.6887; 0.6814 0.1773 0.9040; 0.8315 0.4127 0.9452; 0.6430 0.4817 0.1755; 0.8743 0.7663 0.1677; 0.6744 0.6620 0.4615; 0.8420 0.9086 0.4404; 0.6983 0.5156 0.6949; 0.8344 0.7542 0.6869; 0.6722 0.6673 0.9484; 0.8709 0.8987 0.9217"}}, "run_times": ["one phase's search with PET-MAD, and its r²SCAN+rVV10 relaxations in our DFT code, 3 runs (96 atoms): 211 to 523 s each on 4 vCPUs (AMD EPYC).", "one phase's search with PET-MAD, and its r²SCAN+rVV10 relaxations in our DFT code, 3 runs (96 atoms): 167 to 484 s each on 8 vCPUs (AMD EPYC).", "one route's r²SCAN+rVV10 relaxations and elastic bands in our DFT code, with starts and steps from PET-MAD (96 atoms): 1,797 s on 4 vCPUs (AMD EPYC).", "r²SCAN+rVV10 single points in our DFT code, with a search for lower electronic states and Bader charges (96 atoms): 284 s on 16 vCPUs (AMD EPYC).", "the phases, bands and saddle relaxed again in r²SCAN, in our DFT code, with steps from PET-MAD (96 atoms): 911 s on 8 vCPUs (AMD EPYC).", "r²SCAN single points in our DFT code, with a search for lower electronic states (96 atoms): 62 s on 16 vCPUs (AMD EPYC).", "the phases, bands and saddle relaxed again in PBEsol, in our DFT code, with steps from PET-MAD (96 atoms): 1,510 s on 8 vCPUs (AMD EPYC).", "PBEsol single points in our DFT code, with a search for lower electronic states (96 atoms): 52 s on 16 vCPUs (AMD EPYC).", "the phases, bands and saddle relaxed again in LDA, in our DFT code, with steps from PET-MAD (96 atoms): 1,328 s on 8 vCPUs (AMD EPYC).", "LDA single points in our DFT code, with a search for lower electronic states (96 atoms): 47 s on 16 vCPUs (AMD EPYC).", "HSE06 single points in our DFT code, with a search for lower electronic states (96 atoms): 29 s on one H200."]}